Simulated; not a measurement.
{"formula": "SrAu3In3", "space_group": "Pmmn", "property": "surface energy and work function", "of": {"face": "(0 0 1)", "termination": "Au, with 2 In at 0.61 Å beneath it as cut"}, "method": {"name": "r²SCAN on a slab", "program": "dft", "known_error": "In our r²SCAN tests, work functions were 0.2 eV too low on average and up to 0.7 (37 faces of 16 crystals), and five elements' mean surface energies within 21% of measurement; compounds' are untested."}, "notes": ["The surface stress is rough: in our test on one face of a metal, it went from 0.8 to 1.9 N/m with the mesh and the thickness.", "The cut breaks 11.2 Au–In (2.80 Å), 11.2 In–In (3.21 Å), 11.2 Sr–Au (3.73 Å) and 11.2 Sr–In (3.87 Å) bonds per nm², for the two new faces together.", "The slab is bare and stoichiometric. A learned potential (PET-OMat) chose its cut and starting positions, from which r²SCAN relaxed it. A reconstruction may have been missed, and no other thickness was tried.", "The values leave out spin–orbit coupling."], "values": {"surface_energy_J_per_m2": 0.8, "work_function_eV": 4.26, "tensile_surface_stress_averaged_over_directions_N_per_m": 0.8, "outer_atoms_move_out_from_slab_middle_A": {"Au": -0.24}}, "structure": {"origin_choice": 2, "cell": {"a": 4.571, "b": 7.834, "c": 9.17}, "sites": [["Sr", "2a", 0.25, 0.25, 0.2276], ["Au", "2b", 0.25, 0.75, 0.4515], ["Au", "4e", 0.25, 0.0207, 0.9101], ["In", "2b", 0.25, 0.75, 0.131], ["In", "4e", 0.25, 0.0528, 0.6146]], "relaxed_in": "r²SCAN", "starting_structure": "a calculated one from the Materials Project", "slab": {"atoms": 28, "thickness_A": 18.3, "surface_cell": {"a": 4.57, "b": 7.83, "gamma": 90.0}}}, "ground_state": {"method": "r²SCAN", "program": "dft", "energy_above_hull_meV_per_atom": 0, "magnetic_order": "none"}, "notes_on_the_results": {"notes": ["Another cut of this face gives 0.78 J/m², as the mean of its two sides."]}, "run_times": {"this_property": ["The learned potential PET-OMat, first guess at the structure, which DFT may not use (14 atoms): 13 s on 4 vCPUs (AMD EPYC).", "The learned potential PET-OMat, screening and relaxations of candidate slabs, 3 runs (at most 112 atoms): from 58 s (1 face) to 8.4 min (14 faces) on 16 vCPUs (AMD EPYC), summing to 10 min.", "r²SCAN relaxation in a fixed cell (56 atoms, 12 k-points, cell with vacuum, 6 steps): 7 s on one H100 GPU.", "r²SCAN relaxation in a fixed cell (28 atoms, 40 k-points, cell with vacuum, 4 steps): 4.4 min on 4 vCPUs (Intel Xeon Platinum 8488C).", "r²SCAN relaxation in a fixed cell, 3 runs (cell with vacuum): from 35 s (28 atoms, 40 k-points, 5 steps) to 3.2 min (56 atoms, 16 k-points, 6 steps) on 16 vCPUs (Intel Xeon), summing to 5.3 min.", "r²SCAN single point, 6 runs: from 32 s (14 atoms, 648 k-points) to 4.9 min (56 atoms, 36 k-points, cell with vacuum) on 16 vCPUs (Intel Xeon), summing to 11 min.", "r²SCAN single point, 3 runs: from 59 s (14 atoms, 672 k-points) to 6.8 min (28 atoms, 84 k-points, cell with vacuum) on 4 vCPUs, summing to 14 min.", "Together these used 8.5 vCPU-hours and 7 s of an H100.", "These runs were for 5 cuts of its faces together."]}}